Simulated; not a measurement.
{"formula": "MoN", "space_group": "P-6m2", "property": "Raman spectrum", "method": {"name": "harmonic modes at Γ, from force constants by perturbation theory in r²SCAN", "program": "The DFT code, with our own scripts for the modes and their symmetries", "known_error": "In our tests on 8 metals, half of 23 measured Raman lines were met within 2.1%, but three were 13 to 15% off."}, "notes": ["The lines' areas aren't calculated.", "The k-points can move a metal's low modes far: in our tests a denser mesh raised one by half in one metal, and made a large imaginary one real in another."], "caution": "Some of these results are doubtful; see the notes after them.", "structure": {"cell": {"a": 2.862, "c": 2.84}, "sites": [["Mo", "1a", 0, 0, 0], ["N", "1d", "1/3", "2/3", 0.5]], "relaxed_in": "r²SCAN", "starting_structure": "a calculated one from the Open Quantum Materials Database"}, "values": {"lines_allowed_by_symmetry": 1, "strongest_line_cm-1": 506, "strongest_line_percent_of_area": null, "strongest_line_efficiency_1e-9_per_cm_per_sr": null, "total_efficiency_1e-9_per_cm_per_sr": null, "lines": [{"frequency_cm-1": 506, "symmetry": "E′", "kinetic_energy_and_motion": "N 87%"}], "optical_modes_by_where_symmetry_allows_them": {"infrared": "A2″", "Raman and infrared": "E′"}}, "ground_state": {"method": "r²SCAN", "program": "dft", "energy_above_hull_meV_per_atom": 140, "magnetic_order": "none"}, "notes_on_the_results": {"notes": ["In r²SCAN the crystal has no gap, so any laser would be in resonance.", "A separate calculation of its harmonic spectrum, by frozen waves, found no imaginary mode at its own wavevectors.", "The remaining notes are on the crystal's structure and ground state.", "Another structure of this formula, a measured one (COD 1532798) in space group P6_3mc, lies 107 meV per atom below the crystal."]}, "run_times": {"this_property": ["r²SCAN DFPT Γ-point phonons with their ground state (2 atoms, 23×23×23 k-mesh): 66 s on 16 vCPUs (AMD EPYC)."]}}